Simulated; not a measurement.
{"formula": "BaPd2Ge", "space_group": "Pmmn", "property": "optical response and colour of a metal", "method": {"name": "r²SCAN", "program": "dft", "known_error": "In our tests on 21 metals, its reflectance near 633 nm missed the measured one by 4 percentage points in the median, but by 19 to 28 in copper, TiN and AuAl₂, and in an earlier test by 38 in VN."}, "notes": ["The spectrum is that of independent particles, without local fields or spin–orbit coupling. The free electrons' damping isn't calculated, but taken as 0.1 eV. The transitions between bands are smeared by 0.1 eV, and their lifetimes, which would smooth peaks and dips, are left out.", "A reflectance is a flat surface's at normal incidence, and the colour is that of its mirror reflection in daylight. They and ε are means over polarisations. The film is free-standing and has that mean ε, and the sunlight is AM1.5G. The sphere is far smaller than the wavelength, and a value for a range is a mean over photon energy.", "The lowest plasmon is taken as the first energy at which ε₁ rises through zero with an ε₂ under 2, or under 5 if that zero is sharp. The strongest peak of energy loss can lie far higher. Over 8 eV ε₁ often grazes zero, so the plasmon can be many eV wide, and another zero could have counted. Its energy hasn't been tested against measurement."], "values": {"unscreened_plasma_energy_of_free_electrons_eV": 3.82, "least_unscreened_plasma_energy_over_polarisations_eV": 0.92, "polarisation_of_plasmon_and_onset": "along b", "lowest_plasmon_eV": 10.08, "interband_onset_eV": null, "reflectance_percent": {"450 nm": 35, "550 nm": 53, "633 nm": 58, "650 nm": 59}, "permittivity_at_633_nm": {"ε1": -2.0, "ε2": 12}, "interband_ε2": {"0.5 eV": 20, "0.75 eV": 34, "1 eV": 24, "1.25 eV": 19, "1.5 eV": 15, "2 eV": 12, "3 eV": 7.0, "5 eV": 4.9}, "plasmonic_quality_−ε1/ε2_at_633_nm": 0.16, "colour_CIELAB": {"L*": 78, "a*": -2, "b*": 18, "C*": 18}, "sunlight_absorbed_by_an_opaque_piece_percent": 45, "daylight_through_a_10_nm_film_percent": 40, "width_of_hyperbolic_range_eV": 0.35, "absorption_of_a_small_sphere_in_water_um2_per_um3": {"400 to 700 nm": 27, "700 to 1350 nm": 4.6}, "mean_interband_ε2_from_800_to_2500_nm": 22}, "structure": {"origin_choice": 2, "cell": {"a": 4.413, "b": 7.056, "c": 6.069}, "sites": [["Ba", "2a", 0.25, 0.25, 0.1335], ["Pd", "4e", 0.25, 0.0571, 0.6186], ["Ge", "2b", 0.25, 0.75, 0.3916]], "relaxed_in": "r²SCAN", "starting_structure": "a calculated one from the Alexandria database"}, "ground_state": {"method": "r²SCAN", "program": "dft", "energy_above_hull_meV_per_atom": 23, "magnetic_order": "none"}, "notes_on_the_results": {"notes": ["The free electrons' plasma energy is 3.82 eV (4.5 along a, 4.7 along b and 0.9 along c). The plasmon is given for light polarised along b, where the crystal conducts best. That polarisation's ε₁ first rises through zero at 3.03 eV, but with an ε₂ of 5.1 that is too damped to count as a plasmon. The lowest zero that is sharp, or has little loss, is the plasmon at 10.08 eV.", "Up to 8 eV, the mean ε₂ of the transitions between bands has local peaks of 34 at 0.8 eV and 7.8 at 3.3 eV. For light polarised along b, the ε₂ of the transitions between bands is already over 1 at 0.3 eV, the lowest energy that is looked at, so no onset is given. A clear window, in which it stays under 1 just above the plasmon, is looked for only where the plasmon lies under 5 eV.", "At 633 nm, by axis, ε is −9.1 + 7.2i along a, −6.0 + 12i along b and 9.1 + 18i along c. Depending on the polarisation, it reflects 70% along a, 58% along b and 47% along c, a contrast of 23 points.", "Between 0.5 and 5 eV, a small sphere of it in water absorbs with its most prominent peak at 2.56 eV, where its cross-section for each volume is 37 μm² per μm³ and ε is −1.2 + 4.8i for the polarisation that absorbs most. By 5 eV that cross-section has risen further, to 93. The sphere's plasmon needs ε₁ near −3.5 and a small ε₂.", "From 1.33 eV to 1.68 eV the crystal is hyperbolic: ε₁ is negative for one polarisation and positive for another, and in both larger in size than ε₂. The loss matters least at 1.58 eV, where ε is −18 + 13i along a, −7.8 + 19i along b and 18 + 13i along c. Its lower end is set by the negative ε₁, and just beyond it ε is −26 + 27i along a. Its upper end is set by the positive ε₁, and just beyond it ε is 16 + 16i along c. The next widest such range is from 0.36 to 0.67 eV."]}, "run_times": {"this_property": ["r²SCAN single point with independent-particle optics (8 atoms, 320 k-points, 160-point k-mesh for the optics, 146 bands, k·p interpolation between the k-points): 1.9 min on 4 vCPUs (AMD EPYC)."]}}